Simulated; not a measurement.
{"formula": "Zr3Al", "space_group": "Pm-3m", "property": "relaxed structure and ground state", "method": {"name": "PBE0", "program": "dft", "in_general": "The crystal is relaxed with density functional theory in a plane-wave PAW code, using PBE0, a hybrid functional with a quarter of exact exchange, with spin. DFT starts from a learned potential's guess (PET-MAD or PET-OMat) where that lies near the starting structure, and from the starting structure too where the guess goes far. A few collinear magnetic orders are tried wherever a moment survives, and the relaxation keeps the starting symmetry unless such an order lowers it. All this is at 0 K, for perfectly ordered crystals, without zero-point energy, spin–orbit coupling, a Hubbard U or long-range dispersion forces. Here r²SCAN relaxes each crystal first and searches its magnetic orders. PBE0 then relaxes it again on a coarser k-mesh, and its energy is corrected to the usual mesh by the change that r²SCAN shows between the two. In HSE06, where we tested it, that leaves an error of about 2 meV per atom in an insulator, and up to 20 in a metal. Where both functionals give a crystal no moments and a gap of over 0.15 eV, and r²SCAN shows that the coarser mesh displaces its structure, that is corrected in the same way."}, "notes": ["PBE0 began from r²SCAN's result, and ran on a coarser k-mesh. Its energy is corrected to the usual mesh by the change that r²SCAN shows between the two, which in a metal leaves it uncertain by 5 to 20 meV per atom."], "structure": {"cell": {"a": 4.366}, "sites": [["Zr", "3c", 0, 0.5, 0.5], ["Al", "1a", 0, 0, 0]], "relaxed_in": "PBE0", "starting_structure": "a calculated one from the Materials Project", "before_relaxation": {"space_group": "Pm-3m", "cell": {"a": 4.377}, "sites": [["Zr", "3c", 0, 0.5, 0.5], ["Al", "1a", 0, 0, 0]]}}, "values": {"volume_Å3_per_atom": 20.81, "density_g_per_cm3": 6.0, "formation_energy_eV_per_atom": -0.285, "band_gap_eV": 0.0, "magnetic_order": "none"}, "notes_on_the_results": {"notes": ["Relaxed Zr₃Al: space group Pm-3m, 4 atoms in the primitive cell, 20.81 Å³ per atom, 6.00 g/cm³", "Neighbours: Zr has 8 Zr at 3.09 Å and 4 Al at 3.09 Å [cuboctahedron]. Al has 12 Zr at 3.09 Å [cuboctahedron].", "Formation energy: −0.285 eV per atom, from hcp Zr (space group P6_3/mmc) and fcc Al (space group Fm-3m).", "Magnetism: no moments. No lower state with moments came from a search in r²SCAN.", "r²SCAN had relaxed the crystal to 20.96 Å³ per atom.", "Band gap (PBE0): none, so it is a metal."]}, "run_times": {"this_calculation": ["r²SCAN single point, 12 runs: from 3 s (4 atoms, 256 k-points) to 20 s (8 atoms, 216 k-points, spin-polarised, light settings) on 4 vCPUs, summing to 87 s.", "r²SCAN relaxation, 2 runs (4 atoms): 5 s (500 k-points, 5 steps) and 8 s (2,916 k-points, 4 steps) on 4 vCPUs (AMD EPYC).", "PBE0 relaxation (4 atoms, 256 k-points, 4 steps): 34 s on 16 vCPUs (AMD EPYC).", "Together these used 16 vCPU-minutes."]}}